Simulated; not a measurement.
{"material": "amorphous SiO₂/largely crystalline HfO₂ with an oxide layer of 50% Ba and 50% V", "family": "dipole layers between amorphous silica and largely crystalline hafnia", "design": {"dopant": "Ba", "codopant": "V", "share": 50}, "added_cations_1e14_per_cm2": {"Ba": 3.63, "V": 3.63}, "method": "Learned potentials made this structure. NEP89 quenched the two films, and PET-MAD relaxed them, and then, with every mass set to 25 u, melted the middle of the stack at 5000 K, held it at 3200 K for 4.5 ps, cooled it to 1400 K in 9 ps and then to 100 K, and relaxed it. r²SCAN at 500 eV (PAW, Γ point, dipole correction) then relaxed it for up to 12 steps, towards 0.12 eV/Å. Atoms tagged 0 stayed where the potentials put them, and those tagged 2 moved as one body. The undoped stacks' and crystalline oxides' values were calculated beforehand in the DFT code, with the same PAW files. A threshold shift is the vacuum step of a blank, which is the same stack with a layer of HfO₂, less this stack's.", "check_against_measurements": "This method missed its check: for six elements, differences between mean shifts were 0.32 V off, where 0.25 was allowed and predicting no change gives 0.44. That supports a large change's direction, and not its size. The other quantities are unchecked. No measured shift was compared for Ba. No measured shift was compared for V.", "limits": "There is no silicon channel, gate metal or fixed charge, and the layer was put at the interface by hand. The potentials have no explicit long-range electrostatics. PET-MAD's energies favour large dipoles more than r²SCAN's do, so it probably exaggerates differences between layers. The slab's free faces can set its gap. The melt's height is fixed by an assumed volume for each oxide, which the added thickness mostly repeats.", "note": "This is one small glass. Its step scatters from glass to glass by 0.6 to 1.2 V, depending on the layer, so only the mean of many is a prediction. A state's shares are as the DFT code divides it among the atoms, and another division would give other shares.", "zero_of_the_shifts": "The blank only adds HfO₂ to HfO₂, which should shift nothing, yet its vacuum step lies 0.26 ± 0.05 V from that of the stack with no layer, for an unknown cause. So the zero of these shifts is unsure by about that much, and those from the blank were mostly more negative than the measured ones.", "threshold_shift_of_all_cells_V": {"mean": -0.621, "standard_error": 0.083, "cells": 127, "mean_from_the_stack_with_no_layer": -0.362}, "r2SCAN": {"vacuum_step_hafnia_less_silica_eV": -0.87, "slab_gap_eV": 1.955, "highest_filled_state_shares": {"Si": 0.04, "O": 0.93, "Hf": 0.0, "Ba": 0.01, "V": 0.01}, "lowest_empty_state_shares": {"Si": 0.0, "O": 0.29, "Hf": 0.02, "Ba": 0.0, "V": 0.69}, "threshold_shift_V": -0.371, "largest_force_left_eV_per_angstrom": 0.078, "dopants": {"Ba": {"effective_coordination_number": 6.5, "oxygen_bond_angstrom": 2.794, "share_of_its_oxygens_on_Si": 0.5, "share_of_its_oxygens_on_Hf": 0.41}, "V": {"effective_coordination_number": 3.91, "oxygen_bond_angstrom": 1.734, "share_of_its_oxygens_on_Si": 0.38, "share_of_its_oxygens_on_Hf": 0.31}}, "Si_O_Si_bridges": 42, "oxygens_on_one_Si": 12, "O_O_bonds": 0}, "structure_from_the_learned_potentials": {"cell_angstrom": [10.5, 10.5, 30.0], "elements": "Si Si O O O O Si Si O Si Si Si O O Si O O O O O Si Si Si O Si Si O O Si Si O Si O O O O O Si Si O O O O O O O O O O O Si O Si O O O Si O O O Si O O O O O O O O Si Si O O O O O Hf Hf Hf O O O Hf O O O O O Hf O Hf O Hf O O O O Hf O O Hf O Hf Hf Hf O O Hf Hf O Hf O O O O O Hf O O O O O Hf Hf Hf O Hf O Hf O O O O O O Hf O O O O O Hf O Hf O Ba V V O O O O O O O Ba O O V Ba V O Ba O O O", "tags": "1110111010001000001010101001111100010000111001100100101001011110011001011121111112121222212121211222122211121122221211122121211222111122222211211111111111111111111111", "positions_angstrom": [[0.122, 0.317, 11.401], [8.329, 0.931, 9.444], [1.889, 5.691, 9.801], [2.651, 1.291, 7.451], [10.394, 8.376, 14.928], [8.564, 8.078, 12.946], [1.092, 8.422, 16.097], [8.625, 1.405, 6.342], [7.432, 6.081, 17.163], [2.862, 2.906, 7.382], [1.826, 6.92, 8.734], [10.411, 3.842, 6.292], [3.6, 8.942, 11.327], [6.499, 3.457, 7.615], [7.624, 4.631, 7.659], [4.256, 3.054, 6.46], [7.015, 5.874, 6.835], [8.949, 10.359, 5.919], [7.28, 5.887, 12.364], [7.37, 8.236, 5.793], [9.498, 9.182, 13.753], [3.783, 0.12, 7.489], [1.788, 4.064, 9.763], [3.461, 9.398, 6.458], [7.369, 7.502, 11.991], [7.291, 8.768, 9.0], [8.755, 1.414, 7.985], [4.402, 9.588, 13.774], [9.727, 3.222, 12.623], [9.08, 3.895, 9.924], [8.625, 10.378, 14.368], [4.353, 8.351, 12.669], [2.096, 7.242, 5.588], [6.136, 8.044, 8.11], [7.091, 1.838, 5.856], [2.471, 8.695, 15.209], [9.135, 4.276, 7.205], [0.604, 6.722, 6.076], [6.324, 7.329, 6.646], [3.176, 3.6, 8.84], [2.104, 3.369, 11.198], [0.035, 9.694, 12.57], [8.258, 2.443, 10.117], [7.843, 4.937, 9.223], [9.776, 2.42, 5.71], [7.56, 7.921, 10.4], [1.681, 8.32, 9.544], [1.421, 3.504, 6.875], [3.222, 7.095, 7.911], [9.529, 4.35, 11.417], [3.409, 7.758, 6.433], [8.639, 8.682, 8.04], [7.338, 4.669, 13.474], [4.869, 7.239, 5.924], [8.078, 3.224, 13.062], [10.0, 7.893, 5.811], [8.78, 8.806, 6.392], [1.602, 0.147, 10.672], [7.026, 10.352, 9.247], [4.052, 5.334, 15.697], [4.529, 4.112, 14.827], [3.755, 7.042, 13.294], [0.188, 3.711, 9.337], [5.224, 0.85, 7.264], [3.758, 9.966, 8.95], [0.135, 3.674, 13.814], [5.854, 4.161, 13.888], [0.204, 5.249, 5.455], [0.657, 6.54, 7.693], [2.672, 9.495, 10.128], [5.748, 2.313, 6.743], [9.447, 0.091, 10.271], [1.382, 6.941, 16.758], [6.051, 2.604, 20.83], [7.75, 2.656, 24.54], [7.739, 3.033, 16.942], [7.344, 6.19, 19.193], [4.756, 4.332, 20.381], [4.55, 7.869, 20.258], [1.09, 4.43, 18.91], [0.664, 7.985, 19.069], [2.5, 6.161, 24.533], [9.801, 7.935, 20.497], [10.192, 2.659, 24.482], [0.99, 9.627, 17.158], [7.752, 6.155, 24.535], [2.494, 9.66, 24.537], [10.146, 7.912, 22.526], [8.897, 7.908, 24.112], [1.392, 0.497, 14.813], [6.31, 9.656, 23.012], [0.76, 2.71, 20.894], [8.898, 0.905, 24.114], [0.797, 6.173, 20.791], [7.423, 4.403, 22.723], [8.709, 9.733, 20.794], [3.913, 3.336, 18.33], [3.644, 0.907, 24.112], [4.896, 0.906, 22.528], [7.425, 0.904, 22.726], [2.01, 2.646, 19.266], [4.897, 7.905, 22.526], [3.644, 7.909, 24.109], [3.646, 4.408, 24.114], [9.862, 0.936, 20.429], [8.772, 2.684, 20.536], [2.088, 2.477, 16.885], [1.06, 6.161, 23.006], [7.309, 9.698, 19.324], [8.753, 6.158, 20.715], [6.31, 6.155, 23.011], [7.424, 7.907, 22.724], [4.896, 4.406, 22.529], [10.148, 0.907, 22.527], [0.774, 9.746, 20.828], [10.193, 6.16, 24.48], [1.818, 6.411, 18.801], [3.792, 0.462, 16.043], [3.47, 2.652, 20.676], [2.174, 7.911, 22.718], [2.175, 0.91, 22.721], [3.303, 0.921, 18.634], [6.309, 2.653, 23.012], [7.379, 2.682, 19.045], [1.058, 9.661, 23.007], [8.549, 0.807, 18.763], [4.667, 0.901, 20.372], [10.188, 9.661, 24.482], [1.061, 2.659, 23.009], [2.499, 2.66, 24.538], [8.661, 4.511, 18.838], [9.944, 4.61, 16.534], [6.168, 4.411, 19.005], [5.94, 6.199, 20.842], [4.935, 9.656, 24.48], [8.897, 4.404, 24.11], [4.941, 2.656, 24.486], [4.943, 6.16, 24.486], [7.746, 9.656, 24.545], [2.175, 4.409, 22.723], [3.502, 9.677, 20.487], [9.995, 4.479, 20.388], [10.147, 4.405, 22.524], [1.906, 9.706, 19.057], [5.922, 8.006, 18.824], [4.806, 7.587, 16.094], [2.902, 10.412, 14.698], [8.333, 4.674, 16.555], [6.048, 0.912, 18.87], [3.036, 1.146, 13.139], [4.768, 2.496, 11.775], [3.515, 5.934, 19.954], [10.25, 1.774, 12.032], [8.045, 5.147, 14.828], [5.989, 8.256, 12.389], [1.553, 5.745, 14.2], [8.42, 8.011, 18.97], [0.762, 1.061, 18.948], [3.271, 2.622, 12.369], [10.011, 1.503, 16.254], [3.675, 2.134, 17.088], [3.17, 8.028, 18.619], [6.381, 0.982, 13.504], [6.006, 9.673, 20.871], [4.724, 2.761, 15.758], [3.338, 3.768, 13.731]]}, "structure_after_r2SCAN": {"cell_angstrom": [10.5, 10.5, 30.0], "elements": "Si Si O O O O Si Si O Si Si Si O O Si O O O O O Si Si Si O Si Si O O Si Si O Si O O O O O Si Si O O O O O O O O O O O Si O Si O O O Si O O O Si O O O O O O O O Si Si O O O O O Hf Hf Hf O O O Hf O O O O O Hf O Hf O Hf O O O O Hf O O Hf O Hf Hf Hf O O Hf Hf O Hf O O O O O Hf O O O O O Hf Hf Hf O Hf O Hf O O O O O O Hf O O O O O Hf O Hf O Ba V V O O O O O O O Ba O O V Ba V O Ba O O O", "tags": "1110111010001000001010101001111100010000111001100100101001011110011001011121111112121222212121211222122211121122221211122121211222111122222211211111111111111111111111", "positions_angstrom": [[0.079, 0.416, 11.344], [8.293, 0.955, 9.431], [1.884, 5.697, 9.791], [2.651, 1.291, 7.451], [10.174, 8.674, 14.833], [8.375, 8.253, 12.914], [0.94, 8.887, 15.86], [8.625, 1.405, 6.342], [7.232, 6.708, 16.775], [2.862, 2.906, 7.382], [1.826, 6.92, 8.734], [10.411, 3.842, 6.292], [3.469, 9.056, 11.343], [6.499, 3.457, 7.615], [7.624, 4.631, 7.659], [4.256, 3.054, 6.46], [7.015, 5.874, 6.835], [8.949, 10.359, 5.919], [7.235, 5.987, 12.153], [7.37, 8.236, 5.793], [9.31, 9.4, 13.625], [3.783, 0.12, 7.489], [1.755, 4.078, 9.718], [3.461, 9.398, 6.458], [7.264, 7.603, 11.923], [7.291, 8.768, 9.0], [8.755, 1.414, 7.985], [4.409, 9.727, 13.73], [9.638, 3.299, 12.595], [9.058, 3.913, 9.906], [8.466, 10.66, 14.142], [4.258, 8.474, 12.652], [2.096, 7.242, 5.588], [6.136, 8.044, 8.11], [7.091, 1.838, 5.856], [2.284, 9.11, 14.939], [9.135, 4.276, 7.205], [0.604, 6.722, 6.076], [6.324, 7.329, 6.646], [3.176, 3.6, 8.84], [2.027, 3.402, 11.165], [-0.067, 9.789, 12.486], [8.208, 2.47, 10.096], [7.843, 4.937, 9.223], [9.776, 2.42, 5.71], [7.582, 7.965, 10.366], [1.654, 8.342, 9.508], [1.421, 3.504, 6.875], [3.222, 7.095, 7.911], [9.516, 4.41, 11.38], [3.409, 7.758, 6.433], [8.639, 8.682, 8.04], [7.29, 4.881, 13.346], [4.869, 7.239, 5.924], [7.973, 3.384, 13.009], [10.0, 7.893, 5.811], [8.78, 8.806, 6.392], [1.545, 0.224, 10.601], [7.026, 10.352, 9.247], [3.867, 5.625, 15.619], [4.445, 4.476, 14.72], [3.63, 7.201, 13.322], [0.158, 3.721, 9.302], [5.224, 0.85, 7.264], [3.758, 9.966, 8.95], [-0.012, 3.708, 13.847], [5.797, 4.543, 13.842], [0.204, 5.249, 5.455], [0.657, 6.54, 7.693], [2.607, 9.548, 10.093], [5.748, 2.313, 6.743], [9.42, 0.134, 10.229], [1.266, 7.442, 16.567], [5.709, 3.284, 20.475], [7.377, 3.352, 24.186], [7.628, 3.649, 16.643], [7.039, 6.88, 18.812], [4.457, 4.984, 20.02], [4.252, 8.554, 19.946], [0.802, 5.084, 18.618], [0.345, 8.644, 18.749], [2.128, 6.857, 24.179], [9.451, 8.633, 20.14], [9.819, 3.355, 24.129], [0.822, 10.183, 16.812], [7.379, 6.851, 24.181], [2.121, 10.356, 24.183], [9.773, 8.608, 22.172], [8.524, 8.604, 23.758], [1.399, 0.971, 14.355], [5.937, 10.352, 22.658], [0.403, 3.365, 20.537], [8.525, 1.601, 23.761], [0.451, 6.847, 20.475], [7.05, 5.099, 22.369], [8.347, 10.418, 20.443], [3.665, 3.91, 18.044], [3.271, 1.604, 23.759], [4.523, 1.602, 22.174], [7.052, 1.6, 22.372], [1.686, 3.3, 18.93], [4.524, 8.602, 22.172], [3.271, 8.605, 23.756], [3.274, 5.104, 23.76], [9.522, 1.614, 20.063], [8.428, 3.37, 20.151], [1.914, 3.039, 16.501], [0.688, 6.857, 22.652], [6.978, 10.376, 18.962], [8.42, 6.848, 20.338], [5.937, 6.851, 22.657], [7.051, 8.604, 22.37], [4.523, 5.103, 22.176], [9.775, 1.604, 22.173], [0.407, 10.434, 20.486], [9.82, 6.856, 24.126], [1.528, 7.051, 18.587], [3.607, 0.872, 15.878], [3.115, 3.318, 20.356], [1.801, 8.608, 22.364], [1.802, 1.607, 22.367], [2.974, 1.528, 18.358], [5.936, 3.35, 22.659], [7.06, 3.334, 18.658], [0.685, 10.357, 22.653], [8.221, 1.463, 18.41], [4.332, 1.577, 20.043], [9.815, 10.357, 24.128], [0.688, 3.356, 22.655], [2.126, 3.356, 24.184], [8.383, 5.215, 18.469], [9.881, 5.302, 16.339], [5.877, 5.094, 18.632], [5.627, 6.877, 20.487], [4.562, 10.352, 24.126], [8.524, 5.101, 23.756], [4.568, 3.352, 24.132], [4.57, 6.856, 24.132], [7.373, 10.353, 24.191], [1.802, 5.106, 22.369], [3.16, 10.356, 20.213], [9.668, 5.149, 20.042], [9.774, 5.102, 22.17], [1.602, 10.344, 18.765], [5.615, 8.653, 18.48], [4.578, 7.955, 15.917], [2.862, 10.786, 14.472], [8.258, 5.289, 16.351], [5.701, 1.605, 18.502], [3.474, 1.415, 12.976], [4.83, 3.086, 11.579], [3.217, 6.581, 19.668], [10.173, 1.872, 11.968], [8.094, 5.514, 14.564], [5.842, 8.292, 12.225], [1.352, 5.902, 14.295], [8.108, 8.713, 18.587], [0.44, 1.716, 18.578], [3.375, 2.953, 12.243], [9.901, 1.936, 15.87], [3.464, 2.635, 16.86], [2.866, 8.687, 18.382], [6.221, 1.222, 13.288], [5.66, 10.35, 20.504], [4.67, 3.105, 15.616], [3.286, 4.083, 13.595]]}, "run_times": ["melt and quench of 2 cells with the learned potential PET-MAD, 64 runs (166 atoms): 2,913 to 5,235 s each on 4 vCPUs (AMD EPYC, Intel Xeon).", "r²SCAN relaxation, 128 runs (166 atoms): 122 to 1,188 s each on 16 vCPUs (AMD EPYC, Intel Xeon).", "HSE06 single point, 4 runs (166 atoms): 581 to 1,053 s each on 16 vCPUs (AMD EPYC)."]}